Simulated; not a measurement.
{"formula": "La3Sn7", "space_group": "Cmmm", "property": "optical response and colour of a metal", "method": {"name": "r²SCAN", "program": "dft", "known_error": "In our tests on 21 metals, its reflectance near 633 nm missed the measured one by 4 percentage points in the median, but by 19 to 28 in copper, TiN and AuAl₂, and in an earlier test by 38 in VN."}, "notes": ["The spectrum is that of independent particles, without local fields or spin–orbit coupling. The free electrons' damping isn't calculated, but taken as 0.1 eV. The transitions between bands are smeared by 0.1 eV, and their lifetimes, which would smooth peaks and dips, are left out.", "A reflectance is a flat surface's at normal incidence, and the colour is that of its mirror reflection in daylight. They and ε are means over polarisations. The film is free-standing and has that mean ε, and the sunlight is AM1.5G. The sphere is far smaller than the wavelength, and a value for a range is a mean over photon energy.", "r²SCAN misplaces the f levels of La, so the transitions from or to them are unreliable.", "The lowest plasmon is taken as the first energy at which ε₁ rises through zero with an ε₂ under 2, or under 5 if that zero is sharp. The strongest peak of energy loss can lie far higher. Over 8 eV ε₁ often grazes zero, so the plasmon can be many eV wide, and another zero could have counted. Its energy hasn't been tested against measurement."], "values": {"unscreened_plasma_energy_of_free_electrons_eV": 3.58, "least_unscreened_plasma_energy_over_polarisations_eV": 2.84, "polarisation_of_plasmon_and_onset": "along a", "lowest_plasmon_eV": 13.69, "interband_onset_eV": null, "reflectance_percent": {"450 nm": 59, "550 nm": 57, "633 nm": 62, "650 nm": 62}, "permittivity_at_633_nm": {"ε1": -4.7, "ε2": 21}, "interband_ε2": {"0.5 eV": 101, "0.75 eV": 69, "1 eV": 46, "1.25 eV": 32, "1.5 eV": 23, "2 eV": 21, "3 eV": 14, "5 eV": 7.3}, "plasmonic_quality_−ε1/ε2_at_633_nm": 0.22, "colour_CIELAB": {"L*": 81, "a*": 3, "b*": 0, "C*": 3}, "sunlight_absorbed_by_an_opaque_piece_percent": 34, "daylight_through_a_10_nm_film_percent": 22, "width_of_hyperbolic_range_eV": 0.0, "absorption_of_a_small_sphere_in_water_um2_per_um3": {"400 to 700 nm": 15, "700 to 1350 nm": 4.4}, "mean_interband_ε2_from_800_to_2500_nm": 50}, "structure": {"cell": {"a": 4.581, "b": 26.848, "c": 4.693}, "sites": [["La", "2a", 0, 0, 0], ["La", "4i", 0, 0.1831, 0], ["Sn", "2c", 0.5, 0, 0.5], ["Sn", "4i", 0, 0.4072, 0], ["Sn", "4j", 0, 0.0939, 0.5], ["Sn", "4j", 0, 0.2858, 0.5]], "relaxed_in": "r²SCAN", "starting_structure": "a measured one from the Crystallography Open Database"}, "ground_state": {"method": "r²SCAN", "program": "dft", "energy_above_hull_meV_per_atom": 1, "magnetic_order": "none"}, "notes_on_the_results": {"notes": ["The free electrons' plasma energy is 3.58 eV (4.1 along a, 2.8 along b and 3.7 along c). The plasmon is given for light polarised along a, where the crystal conducts best. With the transitions between bands, the lowest plasmon lies at 13.69 eV, where that polarisation's ε₁ rises through zero and ε₂, with the free electrons' part, is 0.19.", "For light polarised along a, the ε₂ of the transitions between bands is already over 1 at 0.3 eV, the lowest energy that is looked at, so no onset is given. A clear window, in which it stays under 1 just above the plasmon, is looked for only where the plasmon lies under 5 eV.", "At 633 nm, by axis, ε is −9.1 + 18i along a, 3.8 + 30i along b and −8.7 + 16i along c. Depending on the polarisation, it reflects 64% along a, 58% along b and 63% along c, a contrast of 5 points by the unrounded values.", "The absorption of a small sphere of it in water has no strong, clear peak between 0.5 and 5 eV, but rises to 73 μm² per μm³ by 5 eV. The sphere's plasmon needs ε₁ near −3.5 and a small ε₂.", "From 1.62 eV to 2.04 eV, ε₁ is negative for one polarisation and positive for another. But to count as hyperbolic it has to be larger in size than ε₂ in both, and no such range is 0.05 eV wide. Within that stretch it comes nearest at 1.84 eV, where ε is −10 + 19i along a, 5.6 + 26i along b and −9.6 + 19i along c."]}, "run_times": {"this_property": ["r²SCAN single point with independent-particle optics (10 atoms, 200 k-points, 115 empty bands): 61 min on 4 vCPUs (AMD EPYC)."]}}